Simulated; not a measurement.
{"material": "amorphous SiO₂/largely crystalline HfO₂ with an oxide layer of 50% Eu and 50% Nb", "family": "dipole layers between amorphous silica and largely crystalline hafnia", "design": {"dopant": "Eu", "codopant": "Nb", "share": 50}, "added_cations_1e14_per_cm2": {"Eu": 3.63, "Nb": 3.63}, "method": "Learned potentials made this structure. NEP89 quenched the two films, and PET-MAD relaxed them, and then, with every mass set to 25 u, melted the middle of the stack at 5000 K, held it at 3200 K for 4.5 ps, cooled it to 1400 K in 9 ps and then to 100 K, and relaxed it. r²SCAN in VASP at 420 eV (PAW, Γ point, dipole correction) then relaxed it for up to 12 steps, towards 0.12 eV/Å. Atoms tagged 0 stayed where the potentials put them, and those tagged 2 moved as one body. A threshold shift is the vacuum step of a blank, which is the same stack with a layer of HfO₂, less this stack's. The learned potential is poor for open 4f shells, so it melted Y in place of Eu, and only the DFT relaxation tells the two apart. There Eu is trivalent, with its 4f electrons held in the core, so their levels are left out of the gap. Our DFT code has no PAW file of Eu, Gd or Yb with 4f in the core, so VASP calculated these cells. The undoped ones are our DFT code's.", "check_against_measurements": "This method missed its check: for six elements, differences between mean shifts were 0.32 V off, where 0.25 was allowed and predicting no change gives 0.44. That supports a large change's direction, and not its size. The other quantities are unchecked. No measured shift was compared for Eu. No measured shift was compared for Nb.", "limits": "There is no silicon channel, gate metal or fixed charge, and the layer was put at the interface by hand. The potentials have no explicit long-range electrostatics. PET-MAD's energies favour large dipoles more than r²SCAN's do, so it probably exaggerates differences between layers. The slab's free faces can set its gap. The melt's height is fixed by an assumed volume for each oxide, which the added thickness mostly repeats.", "note": "This is one small glass. Its step scatters from glass to glass by 0.6 to 1.2 V, depending on the layer, so only the mean of many is a prediction. A state's shares are of its weight inside VASP's PAW spheres, and another division would give other shares.", "zero_of_the_shifts": "The blank only adds HfO₂ to HfO₂, which should shift nothing, yet its vacuum step lies 0.26 ± 0.05 V from that of the stack with no layer, for an unknown cause. So the zero of these shifts is unsure by about that much, and those from the blank were mostly more negative than the measured ones. This layer's mean shift is negative from the blank and positive from the stack with no layer, so the calculation doesn't show which way it moves a threshold.", "threshold_shift_of_all_cells_V": {"mean": -0.213, "standard_error": 0.067, "cells": 127, "mean_from_the_stack_with_no_layer": 0.052}, "r2SCAN": {"vacuum_step_hafnia_less_silica_eV": -2.095, "slab_gap_eV": 3.43, "highest_filled_state_shares": {"Si": 0.01, "O": 0.94, "Hf": 0.01, "Nb": 0.01, "Eu": 0.04}, "lowest_empty_state_shares": {"Si": 0.0, "O": 0.16, "Hf": 0.01, "Nb": 0.79, "Eu": 0.04}, "threshold_shift_V": -0.21, "largest_force_left_eV_per_angstrom": 0.095, "dopants": {"Eu": {"effective_coordination_number": 5.49, "oxygen_bond_angstrom": 2.312, "share_of_its_oxygens_on_Si": 0.52, "share_of_its_oxygens_on_Hf": 0.33}, "Nb": {"effective_coordination_number": 4.39, "oxygen_bond_angstrom": 1.927, "share_of_its_oxygens_on_Si": 0.39, "share_of_its_oxygens_on_Hf": 0.33}}, "Si_O_Si_bridges": 41, "oxygens_on_one_Si": 14, "O_O_bonds": 0}, "structure_from_the_learned_potentials": {"cell_angstrom": [10.5, 10.5, 30.0], "elements": "Si O Si Si Si O O Si O O Si O O O O O Si O Si O O O O Si O Si Si O O O O Si O O O Si Si Si O O O Si Si Si Si O Si O O O O O O Si O O Si O O O O O O O O O Si O O Si O O Hf Hf O O O O Hf O Hf O O O O O O O Hf O O O O Hf Hf O O O Hf Hf O O Hf Hf O O O Hf O O O O O O O Hf Hf O Hf O O O O O O O O Hf O Hf O Hf Hf O O Hf O Hf O Hf O Hf Hf O Nb Nb O O O Eu O O O O O O Eu O O O O O Eu O Eu Nb O Nb", "tags": "000101000001100001110101011000110100001110110110101011000011010011101011212221211122111211212222122122212211221122212211112211121211211221221111111111111111111111111111", "positions_angstrom": [[4.517, 4.554, 6.419], [3.075, 4.313, 7.113], [4.161, 9.939, 6.437], [4.58, 6.258, 17.364], [8.043, 7.101, 6.502], [4.57, 0.848, 10.371], [4.951, 3.144, 5.763], [3.866, 0.668, 8.917], [1.1, 3.578, 8.78], [8.564, 9.489, 8.868], [5.426, 1.963, 6.78], [7.281, 0.889, 10.343], [8.916, 5.172, 15.651], [9.339, 2.092, 8.508], [1.422, 2.11, 6.672], [8.844, 5.83, 5.906], [1.598, 0.598, 7.253], [3.173, 5.476, 17.905], [3.02, 4.178, 12.733], [9.126, 7.363, 13.213], [9.036, 8.365, 6.564], [6.374, 5.566, 12.202], [6.899, 2.22, 7.346], [5.934, 1.616, 10.932], [2.257, 0.732, 8.731], [5.541, 4.807, 11.055], [8.446, 10.21, 10.357], [7.51, 6.721, 8.0], [4.508, 1.939, 8.134], [8.569, 0.456, 6.611], [1.853, 10.076, 11.966], [2.895, 9.477, 13.092], [5.689, 4.797, 7.526], [3.82, 8.263, 12.663], [2.621, 10.382, 6.217], [6.006, 6.187, 8.299], [9.541, 4.578, 6.621], [8.461, 1.982, 7.126], [8.074, 9.208, 11.59], [5.683, 5.847, 9.818], [9.969, 0.239, 10.672], [9.264, 9.726, 7.401], [6.942, 8.631, 15.439], [0.367, 0.238, 12.039], [1.624, 3.633, 7.227], [0.485, 1.796, 12.461], [4.638, 1.569, 13.582], [5.227, 0.574, 5.965], [5.928, 3.252, 10.673], [0.638, 4.596, 6.362], [9.691, 3.907, 13.394], [5.017, 7.252, 7.578], [3.787, 0.214, 13.672], [8.773, 8.913, 13.078], [9.304, 4.631, 8.255], [4.519, 5.859, 5.428], [5.155, 7.275, 5.951], [0.322, 10.137, 7.445], [10.061, 9.908, 13.151], [6.973, 2.981, 17.248], [6.736, 7.377, 5.567], [5.215, 1.884, 15.076], [4.384, 8.617, 5.53], [4.37, 9.854, 8.076], [0.599, 4.469, 17.213], [9.843, 3.546, 10.745], [0.131, 3.34, 12.175], [8.979, 3.137, 6.105], [7.905, 9.399, 14.366], [10.008, 3.449, 9.14], [1.536, 4.139, 12.118], [3.997, 4.889, 11.621], [3.666, 2.826, 23.051], [1.955, 6.429, 20.522], [8.909, 1.415, 22.566], [3.668, 1.453, 24.526], [1.919, 3.944, 22.749], [3.668, 10.424, 20.709], [0.167, 2.829, 23.047], [7.142, 10.462, 20.555], [5.361, 1.0, 20.415], [2.317, 0.636, 16.199], [5.415, 1.415, 22.565], [3.664, 6.713, 24.497], [7.274, 5.249, 20.709], [0.132, 7.786, 20.944], [5.427, 9.868, 18.789], [1.921, 9.2, 22.737], [5.393, 6.153, 20.485], [1.862, 7.723, 19.046], [7.167, 4.274, 24.57], [0.316, 5.252, 20.317], [3.663, 4.271, 24.572], [0.17, 8.084, 23.018], [5.415, 5.422, 24.135], [8.915, 3.941, 22.755], [8.873, 5.049, 18.721], [3.672, 9.51, 24.556], [8.92, 0.159, 24.143], [0.22, 9.104, 19.262], [5.414, 3.941, 22.759], [0.169, 4.274, 24.564], [7.169, 8.08, 23.022], [3.694, 3.569, 18.956], [0.166, 6.713, 24.489], [5.412, 6.668, 22.543], [3.673, 2.498, 20.878], [8.954, 6.353, 20.431], [5.424, 9.198, 22.74], [1.919, 6.673, 22.539], [4.821, 1.867, 18.666], [3.476, 5.162, 20.489], [7.164, 1.456, 24.527], [0.171, 9.511, 24.556], [0.169, 1.455, 24.517], [8.893, 1.084, 20.462], [3.671, 8.081, 23.019], [7.164, 6.714, 24.498], [7.342, 3.754, 19.12], [4.992, 7.211, 18.652], [5.696, 9.553, 15.784], [7.086, 7.744, 20.614], [8.911, 6.67, 22.54], [7.173, 9.51, 24.561], [3.918, 3.519, 16.733], [2.008, 8.974, 14.4], [0.177, 0.043, 20.731], [1.918, 5.422, 24.128], [7.686, 8.28, 16.899], [7.164, 2.827, 23.052], [0.186, 2.563, 20.914], [7.325, 9.0, 18.981], [8.916, 5.421, 24.13], [1.848, 2.659, 18.946], [9.12, 7.648, 18.919], [5.422, 0.159, 24.144], [1.922, 1.417, 22.564], [0.072, 3.683, 19.04], [8.919, 9.198, 22.738], [1.922, 0.159, 24.141], [9.0, 2.449, 18.975], [1.921, 1.214, 20.459], [3.573, 8.956, 19.244], [5.462, 4.454, 19.327], [1.837, 9.419, 16.213], [2.335, 5.214, 15.954], [3.144, 5.197, 14.009], [6.206, 4.429, 14.502], [3.399, 8.958, 17.146], [9.566, 6.845, 16.888], [3.641, 2.738, 13.069], [9.646, 2.156, 16.004], [7.098, 2.494, 20.765], [8.95, 10.176, 18.908], [0.234, 8.886, 17.118], [6.626, 7.209, 14.684], [4.535, 0.499, 16.753], [3.753, 7.708, 20.901], [5.87, 1.428, 12.538], [1.531, 3.711, 15.025], [1.935, 10.275, 18.939], [1.164, 6.57, 15.86], [8.02, 5.608, 13.64], [3.957, 6.571, 15.885], [4.8, 6.647, 13.637], [5.728, 3.66, 16.062], [5.903, 5.4, 17.042], [10.174, 3.694, 15.453]]}, "structure_after_r2SCAN": {"cell_angstrom": [10.5, 10.5, 30.0], "elements": "Si O Si Si Si O O Si O O Si O O O O O Si O Si O O O O Si O Si Si O O O O Si O O O Si Si Si O O O Si Si Si Si O Si O O O O O O Si O O Si O O O O O O O O O Si O O Si O O Hf Hf O O O O Hf O Hf O O O O O O O Hf O O O O Hf Hf O O O Hf Hf O O Hf Hf O O O Hf O O O O O O O Hf Hf O Hf O O O O O O O O Hf O Hf O Hf Hf O O Hf O Hf O Hf O Hf Hf O Nb Nb O O O Eu O O O O O O Eu O O O O O Eu O Eu Nb O Nb", "tags": "000101000001100001110101011000110100001110110110101011000011010011101011212221211122111211212222122122212211221122212211112211121211211221221111111111111111111111111111", "positions_angstrom": [[4.517, 4.554, 6.419], [3.075, 4.313, 7.113], [4.161, 9.939, 6.437], [4.434, 6.122, 17.269], [8.043, 7.101, 6.502], [4.572, 0.822, 10.367], [4.951, 3.144, 5.763], [3.866, 0.668, 8.917], [1.1, 3.578, 8.78], [8.564, 9.489, 8.868], [5.426, 1.963, 6.78], [7.292, 0.84, 10.326], [8.752, 4.878, 15.595], [9.339, 2.092, 8.508], [1.422, 2.11, 6.672], [8.844, 5.83, 5.906], [1.598, 0.598, 7.253], [3.059, 5.283, 17.812], [3.0, 4.056, 12.659], [9.18, 7.348, 13.307], [9.036, 8.365, 6.564], [6.409, 5.514, 12.094], [6.899, 2.22, 7.346], [5.952, 1.576, 10.89], [2.257, 0.732, 8.731], [5.539, 4.748, 10.99], [8.449, 10.163, 10.362], [7.51, 6.721, 8.0], [4.508, 1.939, 8.134], [8.569, 0.456, 6.611], [1.843, 9.952, 11.866], [2.9, 9.35, 12.971], [5.689, 4.797, 7.526], [3.829, 8.16, 12.5], [2.621, 10.382, 6.217], [6.006, 6.187, 8.299], [9.541, 4.578, 6.621], [8.461, 1.982, 7.126], [8.101, 9.164, 11.612], [5.616, 5.828, 9.793], [9.969, 0.188, 10.66], [9.264, 9.726, 7.401], [6.871, 8.573, 15.368], [0.392, 0.167, 11.999], [1.624, 3.633, 7.227], [0.571, 1.724, 12.386], [4.61, 1.46, 13.481], [5.227, 0.574, 5.965], [5.946, 3.205, 10.605], [0.638, 4.596, 6.362], [9.684, 3.754, 13.336], [5.017, 7.252, 7.578], [3.778, 0.093, 13.558], [8.796, 8.892, 13.107], [9.304, 4.631, 8.255], [4.519, 5.859, 5.428], [5.155, 7.275, 5.951], [0.322, 10.137, 7.445], [10.079, 9.898, 13.159], [6.933, 2.865, 17.147], [6.736, 7.377, 5.567], [5.166, 1.784, 14.971], [4.384, 8.617, 5.53], [4.37, 9.854, 8.076], [0.491, 4.254, 17.143], [9.81, 3.505, 10.737], [0.147, 3.249, 12.12], [8.979, 3.137, 6.105], [7.9, 9.375, 14.38], [10.008, 3.449, 9.14], [1.524, 4.087, 12.024], [4.016, 4.808, 11.614], [3.553, 2.555, 22.925], [1.862, 6.212, 20.4], [8.796, 1.144, 22.44], [3.555, 1.183, 24.399], [1.806, 3.673, 22.623], [3.55, 10.216, 20.597], [0.054, 2.559, 22.92], [7.058, 10.228, 20.472], [5.271, 0.758, 20.326], [2.174, 0.523, 16.072], [5.302, 1.145, 22.439], [3.551, 6.443, 24.37], [7.168, 5.013, 20.617], [0.03, 7.54, 20.825], [5.326, 9.676, 18.733], [1.808, 8.93, 22.611], [5.302, 5.948, 20.37], [1.767, 7.526, 18.942], [7.054, 4.004, 24.444], [0.237, 5.031, 20.178], [3.55, 4.001, 24.445], [0.056, 7.813, 22.891], [5.302, 5.151, 24.009], [8.802, 3.67, 22.628], [8.757, 4.806, 18.653], [3.559, 9.239, 24.429], [8.806, -0.111, 24.017], [0.115, 8.887, 19.157], [5.301, 3.671, 22.633], [0.056, 4.004, 24.438], [7.056, 7.81, 22.895], [3.621, 3.38, 18.885], [0.053, 6.443, 24.363], [5.299, 6.398, 22.417], [3.571, 2.269, 20.778], [8.855, 6.107, 20.312], [5.311, 8.928, 22.614], [1.806, 6.403, 22.413], [4.817, 1.722, 18.624], [3.384, 4.947, 20.376], [7.051, 1.185, 24.401], [0.058, 9.241, 24.429], [0.055, 1.184, 24.39], [8.806, 0.848, 20.354], [3.558, 7.811, 22.893], [7.051, 6.444, 24.372], [7.229, 3.518, 19.06], [4.841, 7.047, 18.572], [5.566, 9.436, 15.622], [6.96, 7.498, 20.514], [8.798, 6.4, 22.414], [7.06, 9.24, 24.434], [3.874, 3.311, 16.698], [2.021, 8.803, 14.273], [0.079, -0.187, 20.626], [1.805, 5.151, 24.002], [7.531, 8.217, 16.863], [7.051, 2.557, 22.926], [0.076, 2.322, 20.801], [7.219, 8.802, 18.914], [8.803, 5.151, 24.004], [1.769, 2.478, 18.866], [8.992, 7.436, 18.836], [5.308, -0.111, 24.018], [1.809, 1.147, 22.438], [-0.036, 3.454, 18.939], [8.806, 8.928, 22.612], [1.809, -0.111, 24.015], [8.889, 2.228, 18.898], [1.816, 0.998, 20.344], [3.461, 8.766, 19.147], [5.379, 4.319, 19.16], [1.731, 9.274, 16.085], [2.207, 5.031, 15.866], [3.097, 5.025, 13.97], [6.101, 4.354, 14.357], [3.294, 8.841, 17.062], [9.372, 6.682, 16.735], [3.587, 2.598, 12.95], [9.555, 1.868, 15.926], [6.981, 2.25, 20.687], [8.857, 9.956, 18.825], [0.137, 8.69, 17.028], [6.657, 7.131, 14.616], [4.432, 0.426, 16.667], [3.628, 7.49, 20.797], [5.891, 1.385, 12.495], [1.473, 3.473, 14.949], [1.814, 10.081, 18.842], [0.966, 6.34, 15.681], [8.058, 5.498, 13.516], [3.79, 6.486, 15.818], [4.772, 6.54, 13.576], [5.678, 3.564, 15.956], [5.781, 5.331, 16.891], [10.082, 3.443, 15.399]]}, "run_times": ["melt and quench of 2 cells with the learned potential PET-MAD, 64 runs (168 atoms): 2,501 to 6,194 s each on 4 vCPUs (AMD EPYC, Intel Xeon).", "r²SCAN relaxation in VASP, 128 runs (168 atoms): 1,434 to 18,487 s each on 16 vCPUs (AMD EPYC, Intel Xeon).", "HSE06 single point in VASP, 4 runs (168 atoms): 1,682 to 2,807 s each on 16 vCPUs (AMD EPYC, Intel Xeon)."]}